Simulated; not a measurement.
{"step": "AlH2(N(CH3)3)* → AlH(N(CH3)3)* + H*", "face": "RuAl(100)", "about": "Part of a network of reactions for the thermal atomic layer deposition of RuAl on itself. The slab was cut from the crystal at rev-vdW-DF2's lattice (a = 2.993 Å), and is 8.8 Å thick, with its lowest 57% of atoms held and Al outermost. In rev-vdW-DF2 it had the lowest surface energy of 8 endings of 5 low-index faces that aren't polar, each in its smallest cell, at chemical potentials midway between those of the film's equilibria with its two neighbouring solids. In rev-vdW-DF2's tests of this slab with Cl, CO and an adatom, a finer k-mesh than the energies' moved an energy of adsorption by up to 0.02 eV (0.9%), a wider cell (where the site was the same) by 0.02 eV (0.9%), and more held layers by 0.02 eV (1.2%), where the percentages are of those energies' mean size.", "method": "Plane-wave PAW DFT in our DFT code. rev-vdW-DF2 made the structures and vibrations, from starts that learned potentials proposed, and r²SCAN+rVV10, optB88-vdW and RPBE are single points on those structures. optB88-vdW is close kin to rev-vdW-DF2, so their agreement shows little, and RPBE has no dispersion, so it binds large fragments too weakly. A star marks what is adsorbed. Each fragment is alone in its cell on a clean face, where a film that grows is crowded and rough. Energies are electronic, with no zero-point energy unless they say so. The slab is Al48Ru36, with its lowest 48 atoms held, in a cell of 1.07 nm² by 27.5 Å, with a dipole correction. Its k-mesh is 2×2 shifted for structures and 3×3 for energies, which are extrapolated from a Gaussian smearing of 0.2 eV. Each energy had a search for lower electronic states. rev-vdW-DF2's also tested for a magnet, and the other methods have spin only where it found one. Wavenumbers are with the slab held still, so by the reduced mass the stretch of a bond to one of its atoms is too low, by up to about half where that atom is much the lighter. Reactants and products are each at their lowest found, and apart, from runs that aren't among those timed here. Atoms count as bonded within 1.22 times the sum of their covalent radii plus 0.1 Å, and hollows of different stacking aren't told apart.", "search": "The learned potential PET-MAD began 18 scans and 40 guesses with the bonds half made, and refined the lowest, which it also tried at 24 other places. Another learned potential climbed from 32 copies of the lowest tops. DFT tried 3 of the lowest paths, and a lower one may exist. Moves between sites and conformers are taken to be faster than the step. One calculator jumped between all these structures, which is the likely cause of any warning on its trajectory's energy.", "known_errors": ["Against 15 barriers of small molecules on Ru, Rh, Ir and NiAl, derived from measurements (three are those of functionals that match molecular beams, one of them RPBE), the mean absolute error was 0.41 eV (46% of the mean size) in rev-vdW-DF2, 0.50 (55%) in r²SCAN+rVV10, 0.35 (39%) in optB88-vdW and 0.16 (18%) in RPBE. On average rev-vdW-DF2 put the 7 from the gas 0.56 eV (77%) too low, the 5 splittings on the surface 0.29 eV (31%) too low and the 3 recombinations 0.28 eV (22%) too high. In rev-vdW-DF2, 29 differences between them of over 0.2 eV (0.87 on average) were 58% off, and 86% had the right sign. So rev-vdW-DF2 missed our pass mark (0.2 eV and 25%, with differences under 50% off and 85% right in sign). RPBE met it. Trends between faces are barely tested. No measured case had a halogen, a precursor or a large ligand, or was on Mo or a silicide.", "In all 26 whole reactions that were checked against tabulated enthalpies (of metal halides, carbonyls and RuO₄), all four methods put the way from the gaseous precursor to the film too far uphill, by a mean 1.6 to 1.9 eV a molecule (47% to 57% of the mean size). Their spread doesn't show this error, and how it's shared among the steps is unknown.", "A random 162 steps were searched again on PET-MAD alone, about three times as hard and from another seed. In rev-vdW-DF2 its top was over 0.1 eV lower (about 14% of a typical barrier) in 24, and that much higher in 11. Only 10 of the lower ones were converged saddles that lead to the products, and those were at most 0.5 eV lower.", "As a test of the program alone, VASP made r²SCAN+rVV10 single points on the same structures for 1099 steps of smaller fragments without spin. Its barriers differed from our DFT code's by a mean 0.004 eV (0.6% of their mean size), and by at most 0.03."], "outcome": "The top is a saddle that was converged on DFT's forces, with a negative curvature along its mode. DFT relaxations from its two sides gave the structures before and after it. Those could stop at 0.05 eV/Å, so either may be a shelf and no true minimum.", "top_above_the_reactants_eV": {"rev-vdW-DF2": 0.95, "r²SCAN+rVV10": 1.24, "optB88-vdW": 0.93, "RPBE": 0.88, "range": "0.36 eV, 36% of their mean size (0.31 eV without RPBE)"}, "reaction_energy_eV": {"rev-vdW-DF2": 0.66, "r²SCAN+rVV10": 0.97, "optB88-vdW": 0.62, "RPBE": 0.51, "range": "0.46 eV, 67% of their mean size (0.35 eV without RPBE)", "signs": "agree"}, "rates": {"about": "By transition-state theory, at kT/h over the highest in free energy of the top and the two sides, with no tunnelling, diffusion or count of equivalent paths. Where two fragments meet, a constant is per site, and is to be multiplied by both coverages. The adsorbate's atoms vibrate harmonically on a rigid slab, with imaginary modes and those under 50 cm⁻¹ raised to that, which understates the entropy of what is loosely bound.", "°C": [200, 300, 400], "forward": {"rev-vdW-DF2_zero_point_change_to_the_top_eV": -0.09, "rev-vdW-DF2_prefactor_over_the_top_at_300_°C_per_s": "1.9e+13", "log10_rate_constant_per_s": {"rev-vdW-DF2": [4.0, 5.7, 6.9], "r²SCAN+rVV10": [1.0, 3.2, 4.8], "optB88-vdW": [4.3, 5.9, 7.1], "RPBE": [4.8, 6.4, 7.4], "range": [3.8, 3.2, 2.6], "range_without_RPBE": [3.3, 2.7, 2.3]}}, "backward": {"rev-vdW-DF2_zero_point_change_to_the_top_eV": -0.05, "rev-vdW-DF2_prefactor_over_the_top_at_300_°C_per_s": "4.4e+12", "log10_rate_constant_per_s": {"rev-vdW-DF2": [10.0, 10.5, 10.9], "r²SCAN+rVV10": [10.4, 10.8, 11.1], "optB88-vdW": [9.9, 10.4, 10.8], "RPBE": [9.3, 9.9, 10.3], "range": [1.1, 0.9, 0.8], "range_without_RPBE": [0.5, 0.4, 0.3]}}}, "in_rev-vdW-DF2": {"apart": {"AlH2(N(CH3)3)*": "Al to 4 Al and 1 Ru; H to 1 Al (×2)", "AlH(N(CH3)3)*": "Al to 4 Al and 1 Ru; H to 1 Al", "H*": "H to 1 Al"}, "along_the_path": {"before": {"eV_against_the_top_on_the_structures_mesh": -0.77, "parting_Al1–H16_Å": 1.83, "bonded": "Al to 4 Al and 1 Ru; H to 1 Al (×2)"}, "top": {"eV_against_the_top_on_the_structures_mesh": 0.0, "parting_Al1–H16_Å": 3.62, "bonded": "Al to 4 Al and 1 Ru; H to 1 Al (×2)"}, "after": {"eV_against_the_top_on_the_structures_mesh": -0.37, "parting_Al1–H16_Å": 4.78, "bonded": "Al to 4 Al and 1 Ru; H to 1 Al (×2)"}}, "at_the_top": {"bonds_to_the_slab_Å": {"Al1–Al(s)": [2.49, 2.61, 2.98, 3.06], "Al1–Ru(s)": [2.64], "H15–Al(s)": [1.81], "H16–Al(s)": [1.81]}, "own_bonds_Å": {"Al1–N6": 2.13, "C2–N6": 1.48, "N6–C7": 1.48, "N6–C11": 1.48, "Al1–H15": 1.75}, "bader_charge_e": -0.9, "bader_charges_e": {"Al1": 0.88, "C2": 0.28, "N6": -1.12, "C7": 0.27, "C11": 0.28}, "work_function_eV": {"clean": 3.36, "with_it": 2.59}, "d_band_centre_of_the_bonded_atoms_when_clean_eV": -1.24, "largest_move_of_a_slab_atom_Å": 0.35, "wavenumbers_cm-1": "184i 51 55 64 120 123 166 229 245 273 289 300 342 412 415 474 629 629 794 980 982 1032 1074 1078 1125 1133 1203 1221 1231 1277 1383 1389 1417 1421 1427 1431 1447 1448 1457 2901 2909 2918 2963 2987 3007 3014 3027 3041", "structure_Å": "Al1 0.00 0.00 1.70; C2 0.85 -2.34 3.43; H3 0.62 -3.07 2.64; H4 1.85 -1.92 3.25; H5 0.83 -2.87 4.40; N6 -0.15 -1.25 3.42; C7 -1.52 -1.82 3.54; H8 -2.26 -1.01 3.49; H9 -1.62 -2.36 4.50; H10 -1.70 -2.51 2.71; C11 0.10 -0.34 4.57; H12 0.02 -0.90 5.52; H13 -0.63 0.48 4.55; H14 1.11 0.09 4.48; H15 1.74 0.07 1.92; H16 -3.61 0.16 1.52; Ru(s) -0.16 -0.37 -0.92; Al(s) -0.65 1.87 0.19; Al(s) 2.10 0.03 0.14; Al(s) -2.42 -0.70 0.10; Al(s) 0.32 -2.54 0.01; Al(s) -4.57 0.81 0.14"}}, "run_times": ["a search for a fragment's poses with the learned potential PET-MAD (100 atoms): 662 s on 16 vCPUs (AMD EPYC).", "a search for a step's saddles with the learned potential PET-MAD (100 atoms): 2,315 s on 16 vCPUs (AMD EPYC).", "rev-vdW-DF2 search for a saddle and its ends in our DFT code, with the learned potential PET-MAD choosing the steps, 2 runs (100 atoms): 654 to 734 s each on 16 vCPUs (AMD EPYC).", "rev-vdW-DF2 relaxation of a slab in our DFT code (84 atoms): 28 s on 16 vCPUs (AMD EPYC).", "rev-vdW-DF2 single point on a slab in our DFT code, with a search for lower electronic states, 3 runs (84 to 100 atoms): 16 to 343 s each on 16 vCPUs (AMD EPYC).", "r²SCAN+rVV10 single point on a slab in our DFT code, with a search for lower electronic states, 2 runs (84 to 100 atoms): 105 to 185 s each on 16 vCPUs (AMD EPYC).", "optB88-vdW single point on a slab in our DFT code, with a search for lower electronic states, 2 runs (84 to 100 atoms): 30 to 39 s each on 16 vCPUs (AMD EPYC).", "RPBE single point on a slab in our DFT code, with a search for lower electronic states, 2 runs (84 to 100 atoms): 25 to 52 s each on 16 vCPUs (AMD EPYC).", "searches for saddles and their ends with a learned potential, and not DFT (100 atoms): 21 s on one shared H100.", "rev-vdW-DF2 force constants of an adsorbate by finite differences in our DFT code, 3 runs (100 atoms): 457 to 632 s each on 16 vCPUs (AMD EPYC)."]}